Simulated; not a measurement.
{"formula": "BaNi5InP2", "space_group": "P4/mmm", "property": "plasma frequency and Fermi velocity", "method": {"name": "r²SCAN", "program": "The DFT code and BoltzTraP2 26.3.1", "known_error": "In our tests on 28 metals, its plasma frequencies missed the measured ones by 13% in the median and were mostly too high, most of all in the magnets Fe and FeSn, at 1.7 and 2.6 times the measured."}, "notes": ["BoltzTraP2 interpolated the bands from 360 irreducible k-points. The sums over the Fermi surface are at 300 K, without spin–orbit coupling. The plasma frequency is Drude's, unscreened. All electrons are taken to have one mean free path λ, which isn't calculated. Correlations that make electrons heavier are left out."], "structure": {"cell": {"a": 3.958, "c": 9.103}, "sites": [["Ba", "1a", 0, 0, 0], ["Ni", "1d", 0.5, 0.5, 0.5], ["Ni", "4i", 0, 0.5, 0.3147], ["In", "1b", 0, 0, 0.5], ["P", "2h", 0.5, 0.5, 0.2155]], "relaxed_in": "r²SCAN", "starting_structure": "a calculated one, made by putting other elements into a structure from the Materials Project or the Crystallography Open Database and relaxing it with the learned potential PET-OMat"}, "values": {"plasma_frequency_eV": 4.2, "rms_fermi_velocity_1e5_m_per_s": 4.31, "resistivity_times_mean_free_path_1e-16_ohm_m2": 12.6, "lowest_plasma_frequency_eV": 2.5, "highest_plasma_frequency_eV": 4.83, "resistivity_times_mean_free_path_along_best_axis_1e-16_ohm_m2": 9.42, "resistivity_times_mean_free_path_along_worst_axis_1e-16_ohm_m2": 38.5}, "ground_state": {"method": "r²SCAN", "program": "dft", "energy_above_hull_meV_per_atom": 11, "magnetic_order": "none"}, "notes_on_the_results": {"notes": ["The plasma frequency is 4.83 eV in the ab plane and 2.50 along c, with a root mean square of 4.20. On their own k-mesh, these sums have 0.57 states per eV and atom at the Fermi level.", "The resistivity times λ is 9.42 × 10⁻¹⁶ Ω m² in the ab plane and 38.5 along c, with a harmonic mean of 12.6."]}, "run_times": {"this_property": ["r²SCAN single point with band energies, 2 runs (9 atoms, 294 k-points): 14 s (bands at 72 k-points) and 16 s (bands at 147 k-points) on 4 vCPUs (AMD EPYC).", "r²SCAN single point with band energies, 3 runs (9 atoms, 294 k-points): from 10 s (bands at 360 k-points) to 16 s (bands at 320 k-points) on 16 vCPUs (AMD EPYC), summing to 39 s.", "BoltzTraP2, band interpolation and Boltzmann transport, 3 runs (9 atoms, 7 bands): from 7 s (72 irreducible k-points) to 8 s (360 irreducible k-points) on 4 vCPUs (AMD EPYC), summing to 23 s.", "Together these used 14 vCPU-minutes."]}}